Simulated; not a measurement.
{"step": "SiBrCl* → SiCl* + Br*", "face": "NbSi₂(10-12)", "about": "Part of a network of reactions for the thermal atomic layer deposition of NbSi2 on itself. The slab was cut from the crystal at rev-vdW-DF2's lattice (a = 4.810, c = 6.607 Å), and is 7.6 Å thick, with its lowest 52% of atoms held and Si outermost. In rev-vdW-DF2 it had the lowest surface energy, by only 1 to 3%, of 24 endings of 6 low-index faces that aren't polar, each in its smallest cell, at chemical potentials midway between those of the film's equilibria with its two neighbouring solids. In rev-vdW-DF2's tests of this slab with Cl, CO and an adatom, a finer k-mesh than the energies' moved an energy of adsorption by up to 0.006 eV (0.5%), a wider cell (where the site was the same) by 0.01 eV (1.0%), and more held layers by 0.03 eV (2.5%), where the percentages are of those energies' mean size.", "method": "Plane-wave PAW DFT in our DFT code. rev-vdW-DF2 made the structures and vibrations, from starts that learned potentials proposed, and r²SCAN+rVV10, optB88-vdW and RPBE are single points on those structures. optB88-vdW is close kin to rev-vdW-DF2, so their agreement shows little, and RPBE has no dispersion, so it binds large fragments too weakly. A star marks what is adsorbed. Each fragment is alone in its cell on a clean face, where a film that grows is crowded and rough. Energies are electronic, with no zero-point energy unless they say so. The slab is Nb27Si60, with its lowest 45 atoms held, in a cell of 1.53 nm² by 25 Å, with a dipole correction. Its k-mesh is 2×2 shifted for structures and 3×3 shifted for energies, which are extrapolated from a Gaussian smearing of 0.2 eV. Each energy had a search for lower electronic states. rev-vdW-DF2's also tested for a magnet, and the other methods have spin only where it found one. Wavenumbers are with the slab held still, so by the reduced mass the stretch of a bond to one of its atoms is too low, by up to about half where that atom is much the lighter. Reactants and products are each at their lowest found, and apart, from runs that aren't among those timed here. Atoms count as bonded within 1.22 times the sum of their covalent radii plus 0.1 Å, and hollows of different stacking aren't told apart.", "search": "The learned potential PET-MAD began 18 scans and 40 guesses with the bonds half made, and refined the lowest, which it also tried at 24 other places. Another learned potential climbed from 32 copies of the lowest tops. DFT tried 3 of the lowest paths, and a lower one may exist. Moves between sites and conformers are taken to be faster than the step. One calculator jumped between all these structures, which is the likely cause of any warning on its trajectory's energy.", "known_errors": ["Against 15 barriers of small molecules on Ru, Rh, Ir and NiAl, derived from measurements (three are those of functionals that match molecular beams, one of them RPBE), the mean absolute error was 0.41 eV (46% of the mean size) in rev-vdW-DF2, 0.50 (55%) in r²SCAN+rVV10, 0.35 (39%) in optB88-vdW and 0.16 (18%) in RPBE. On average rev-vdW-DF2 put the 7 from the gas 0.56 eV (77%) too low, the 5 splittings on the surface 0.29 eV (31%) too low and the 3 recombinations 0.28 eV (22%) too high. In rev-vdW-DF2, 29 differences between them of over 0.2 eV (0.87 on average) were 58% off, and 86% had the right sign. So rev-vdW-DF2 missed our pass mark (0.2 eV and 25%, with differences under 50% off and 85% right in sign). RPBE met it. Trends between faces are barely tested. No measured case had a halogen, a precursor or a large ligand, or was on Mo or a silicide.", "A random 162 steps were searched again on PET-MAD alone, about three times as hard and from another seed. In rev-vdW-DF2 its top was over 0.1 eV lower (about 14% of a typical barrier) in 24, and that much higher in 11. Only 10 of the lower ones were converged saddles that lead to the products, and those were at most 0.5 eV lower.", "As a test of the program alone, VASP made r²SCAN+rVV10 single points on the same structures for 1099 steps of smaller fragments without spin. Its barriers differed from our DFT code's by a mean 0.004 eV (0.6% of their mean size), and by at most 0.03."], "outcome": "The top is a saddle that was converged on DFT's forces, with a negative curvature along its mode. DFT relaxations from its two sides gave the structures before and after it. Those could stop at 0.05 eV/Å, so either may be a shelf and no true minimum.", "top_above_the_reactants_eV": {"rev-vdW-DF2": 0.11, "r²SCAN+rVV10": 0.0, "optB88-vdW": 0.09, "RPBE": 0.24, "range": "0.24 eV, 218% of their mean size (0.11 eV without RPBE)"}, "reaction_energy_eV": {"rev-vdW-DF2": -0.97, "r²SCAN+rVV10": -1.07, "optB88-vdW": -0.9, "RPBE": -0.92, "range": "0.17 eV, 18% of their mean size (0.17 eV without RPBE)", "signs": "agree"}, "rates": {"about": "By transition-state theory, at kT/h over the highest in free energy of the top and the two sides, with no tunnelling, diffusion or count of equivalent paths. Where two fragments meet, a constant is per site, and is to be multiplied by both coverages. The adsorbate's atoms vibrate harmonically on a rigid slab, with imaginary modes and those under 50 cm⁻¹ raised to that, which understates the entropy of what is loosely bound.", "°C": [200, 300, 400], "forward": {"rev-vdW-DF2_zero_point_change_to_the_top_eV": 0.0, "rev-vdW-DF2_prefactor_over_the_top_at_300_°C_per_s": "1.7e+12", "log10_rate_constant_per_s": {"rev-vdW-DF2": [11.1, 11.3, 11.4], "r²SCAN+rVV10": [12.2, 12.2, 12.2], "optB88-vdW": [11.3, 11.4, 11.6], "RPBE": [9.7, 10.2, 10.5], "range": [2.5, 2.0, 1.7], "range_without_RPBE": [1.1, 0.9, 0.8]}}, "backward": {"rev-vdW-DF2_zero_point_change_to_the_top_eV": -0.01, "rev-vdW-DF2_prefactor_over_the_top_at_300_°C_per_s": "4.1e+12", "log10_rate_constant_per_s": {"rev-vdW-DF2": [1.2, 3.2, 4.6], "r²SCAN+rVV10": [1.2, 3.2, 4.6], "optB88-vdW": [2.1, 3.9, 5.2], "RPBE": [0.4, 2.5, 4.0], "range": [1.7, 1.4, 1.2], "range_without_RPBE": [0.9, 0.7, 0.6]}}}, "in_rev-vdW-DF2": {"apart": {"SiBrCl*": "Si to 1 Nb and 1 Si; Br to 1 Nb", "Br*": "Br to 1 Nb and 1 Si", "SiCl*": "Si to 2 Nb and 2 Si"}, "along_the_path": {"before": {"eV_against_the_top_on_the_structures_mesh": -0.01, "parting_Si2–Br3_Å": 2.57, "bonded": "Si to 1 Nb and 2 Si; Br to 1 Nb and 1 Si"}, "top": {"eV_against_the_top_on_the_structures_mesh": 0.0, "parting_Si2–Br3_Å": 2.78, "bonded": "Si to 1 Nb and 2 Si; Br to 1 Nb and 1 Si"}, "after": {"eV_against_the_top_on_the_structures_mesh": -0.93, "parting_Si2–Br3_Å": 4.51, "bonded": "Si to 2 Nb and 2 Si; Br to 1 Nb and 1 Si"}}, "at_the_top": {"bonds_to_the_slab_Å": {"Si2–Si(s)": [2.32, 2.84], "Si2–Nb(s)": [2.53], "Br3–Si(s)": [2.75], "Br3–Nb(s)": [2.79]}, "own_bonds_Å": {"Cl1–Si2": 2.06, "Si2–Br3": 2.78}, "bader_charge_e": -0.5, "bader_charges_e": {"Cl1": -0.73, "Si2": 0.72, "Br3": -0.49}, "work_function_eV": {"clean": 4.98, "with_it": 4.96}, "d_band_centre_of_the_bonded_atoms_when_clean_eV": 0.62, "largest_move_of_a_slab_atom_Å": 0.94, "wavenumbers_cm-1": "16 56 65 76 98 140 198 298 545", "structure_Å": "Cl1 0.00 0.00 2.57; Si2 -0.67 0.35 0.65; Br3 -2.97 1.62 1.60; Nb(s) -0.96 -0.81 -1.58; Si(s) 0.04 2.18 -0.58; Si(s) -3.23 -0.25 -0.41; Nb(s) -4.38 2.31 -0.70"}}, "doubts": ["Some of these results are doubtful; see the notes after them."], "notes_on_the_results": {"doubts": ["On a rigid slab the saddle has no imaginary mode, so its lowest one is left out of the rates.", "The top moves an atom of the slab by 0.94 Å, so it doesn't simply lie on the face as that was cut."]}, "run_times": ["a search for a fragment's poses with the learned potential PET-MAD (90 atoms): 447 s on 16 vCPUs (AMD EPYC).", "a search for a step's saddles with the learned potential PET-MAD (90 atoms): 418 s on 16 vCPUs (AMD EPYC).", "rev-vdW-DF2 search for a saddle and its ends in our DFT code, with the learned potential PET-MAD choosing the steps, 2 runs (90 atoms): 533 to 641 s each on 16 vCPUs (Intel Xeon).", "rev-vdW-DF2 relaxation of a slab in our DFT code (87 atoms): 33 s on 16 vCPUs (AMD EPYC).", "rev-vdW-DF2 single point on a slab in our DFT code, with a search for lower electronic states, 3 runs (87 to 90 atoms): 16 to 521 s each on 16 vCPUs (AMD EPYC, Intel Xeon).", "r²SCAN+rVV10 single point on a slab in our DFT code, with a search for lower electronic states, 2 runs (87 to 90 atoms): 89 to 119 s each on 16 vCPUs (AMD EPYC).", "optB88-vdW single point on a slab in our DFT code, with a search for lower electronic states, 2 runs (87 to 90 atoms): 38 to 48 s each on 16 vCPUs (AMD EPYC).", "RPBE single point on a slab in our DFT code, with a search for lower electronic states, 2 runs (87 to 90 atoms): 24 to 32 s each on 16 vCPUs (AMD EPYC).", "searches for saddles and their ends with a learned potential, and not DFT (90 atoms): 15 s on one shared H100.", "rev-vdW-DF2 force constants of an adsorbate by finite differences in our DFT code (90 atoms): 309 s on 16 vCPUs (Intel Xeon)."]}